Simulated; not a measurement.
{"formula": "Ta2VTe6", "space_group": "C2/m", "property": "plasma frequency and Fermi velocity", "method": {"name": "r²SCAN+rVV10", "program": "The DFT code and BoltzTraP2 26.3.1", "known_error": "In our tests on 28 metals, its plasma frequencies missed the measured ones by 13% in the median and were mostly too high, most of all in the magnets Fe and FeSn, at 1.7 and 2.6 times the measured."}, "notes": ["BoltzTraP2 interpolated the bands from 10417 irreducible k-points. The sums over the Fermi surface are at 300 K, without spin–orbit coupling. The plasma frequency is Drude's, unscreened. All electrons are taken to have one mean free path λ, which isn't calculated. Correlations that make electrons heavier are left out.", "These are the figures of the magnetic order that is given, and can change much with that order.", "The remaining notes are on the crystal's structure and ground state.", "r²SCAN+rVV10 can give a metal moments that are too large, or that the real one lacks, and can choose the wrong order."], "caution": "The crystal's structure or ground state is in some doubt; see the notes after the results.", "values": {"plasma_frequency_eV": 1.7, "rms_fermi_velocity_1e5_m_per_s": 3.76, "resistivity_times_mean_free_path_1e-16_ohm_m2": 72.2, "lowest_plasma_frequency_eV": 0.97, "highest_plasma_frequency_eV": 2.55, "resistivity_times_mean_free_path_along_best_axis_1e-16_ohm_m2": 36.5, "resistivity_times_mean_free_path_along_worst_axis_1e-16_ohm_m2": 148}, "structure": {"cell": {"a": 14.99, "b": 3.727, "c": 9.431, "beta": 109.83}, "sites": [["Ta", "4i", 0.3489, 0, 0.7008], ["V", "2a", 0, 0, 0], ["Te", "4i", 0.0159, 0, 0.3028], ["Te", "4i", 0.3007, 0, 0.3724], ["Te", "4i", 0.3579, 0, 0.9858]], "relaxed_in": "r²SCAN+rVV10", "starting_structure": "a calculated one from the Open Quantum Materials Database"}, "ground_state": {"method": "r²SCAN+rVV10", "program": "dft", "energy_above_hull_meV_per_atom": 27, "magnetic_order": "antiferromagnetic"}, "notes_on_the_results": {"notes": ["The plasma frequency is 2.55 eV along b, 1.09 at 8° from c and 0.97 at 8° from the normal to the bc plane, with a root mean square of 1.70. On their own k-mesh, these sums have 0.21 states per eV and atom at the Fermi level.", "The resistivity times λ is 36.5 × 10⁻¹⁶ Ω m² along b, 135 at 10° from [10−1] and 148 at 18° from [101], with a harmonic mean of 72.2.", "The remaining notes are on the crystal's structure and ground state.", "Against the structure on which the magnetic orders were first compared, the lowest one's relaxation strains the crystal by up to 1.2% and shifts atoms by up to 0.12 Å."]}, "run_times": {"this_property": ["r²SCAN+rVV10 single point with band energies, 42 runs (18 atoms, 320 k-points, spin-polarised): from 1.8 min (bands at 74 k-points) to 5.7 min (bands at 447 k-points) on 16 vCPUs, summing to 2.4 h.", "BoltzTraP2, band interpolation and Boltzmann transport, 4 runs (18 atoms, 10 bands): from 2 s (74 irreducible k-points) to 15 s (1,786 irreducible k-points) on 4 vCPUs (AMD EPYC), summing to 24 s.", "BoltzTraP2, band interpolation and Boltzmann transport, 2 runs (18 atoms, 10 bands): 52 s (5,101 irreducible k-points) and 4.1 min (10,417 irreducible k-points) on 32 vCPUs.", "Together these used 41 vCPU-hours."]}}